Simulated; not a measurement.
{"formula": "Ca3AlN3", "space_group": "P2_1/c", "property": "point defect", "of": {"defect": "Al on Ca's site", "site": ["Ca", "4e", 0.3529, 0.7175, 0.8047]}, "method": {"name": "HSE06 supercell at one k-point, with the atoms held where r²SCAN left them after a search in PBEsol, and corrected for its size", "program": "VASP 6.6.1, with our DFT code for the band gap and the permittivities, and pydefect 0.10.1 for the correction"}, "notes": ["Only the nearest neighbours are listed, so longer bonds may be left out.", "The remaining notes are on the crystal's structure and ground state.", "The gap in r²SCAN is typically 20 to 30% too narrow, by our tests."], "caution": "Some of these results are doubtful; see the notes after them.", "structure": {"cell": {"a": 6.854, "b": 6.099, "c": 9.761, "beta": 93.83}, "sites": [["Ca", "4e", 0.076, 0.1419, 0.1495], ["Ca", "4e", 0.3529, 0.7175, 0.8047], ["Ca", "4e", 0.3729, 0.2069, 0.9238], ["Al", "4e", 0.1601, 0.5904, 0.0601], ["N", "4e", 0.1033, 0.0389, 0.3823], ["N", "4e", 0.2585, 0.6242, 0.5288], ["N", "4e", 0.3397, 0.0685, 0.6762]], "relaxed_in": "r²SCAN", "starting_structure": "a calculated one from the Materials Project"}, "values": {"host_band_gap_eV": 3.64, "stable_charges": null, "transition_levels": [{"charges": "+1/-1", "above_valence_band_eV": null, "below_conduction_band_eV": null}]}, "ground_state": {"method": "r²SCAN", "program": "our DFT code", "energy_above_hull_meV_per_atom": 0, "magnetic_order": "none"}, "notes_on_the_results": {"notes": ["Charges from +1 to −1 were calculated, in a supercell of 112 atoms whose images lie 12.2 Å apart. There, at one mean-value k-point, away from Γ, VASP relaxed 13 defect structures with PBEsol, and then, with r²SCAN, the best at each charge that the defect held. A relaxation stops, often at its first step in the second functional, once it is predicted to gain under 4 meV more in the first or 8 meV in the second, and that gain is counted. One that runs out of steps may have up to 50 meV left. The size correction (after Kumagai and Oba) uses a static permittivity of 15 to 22 by axis. Of three sites it is on the one that is lowest at a charge of +1, by 0.45 and 0.71 eV in PBEsol. Its other charges were started only there, and on another site its levels may differ.", "VASP then ran HSE06 on two of the defect's structures and on the perfect cell, with the atoms held. Those are the states that were stable in r²SCAN or might become so, and the hybrid hasn't tested any other charge. The valence-band top is the perfect cell's highest level, moved by r²SCAN's step from its k-point to the true top, and the gap of 3.6 eV is HSE06's by our DFT code.", "As the Fermi level rises through the gap, the defect's charge seems to go from +1 to −1. (+1/−1) isn't settled: at a charge of 0, the search for a trapped electron found only one that has at most a quarter of its orbital on any one atom, and whose depth this method can't give. Such a carrier can still be a small polaron that one atom shares with its neighbours. By r²SCAN or r²SCAN+rVV10, with the self-interaction taken out, most that we examined had over two thirds of their orbital on seven atoms. Whatever that state's energy, the charges +1 and −1 cross 3.06 eV above the valence-band top and 0.58 eV below the conduction-band bottom, so the donor level is at least that deep. The charge of −1 may not be stable at all, since the state at a charge of 0 may lie lower.", "Counting from the valence-band top, the study from r²SCAN's energies, in the same gap, has (+1/−1) unsettled at 3.09 eV.", "At a charge of +1, it has 4 N at 1.92 to 2.07 Å, where Ca had 5 N at 2.29 to 2.79 Å (of which 1 N is now 3.47 Å away), and lies 0.5 Å off the site, and one N atom has moved 0.8 Å towards the defect's site. At a charge of −1, it has 3 N at 1.95 to 2.06 Å, where Ca had 5 N at 2.29 to 2.79 Å (of which 2 N are now 3.43 to 3.50 Å away), and lies 0.6 Å off the site.", "HSE06 often makes so wide a gap too narrow, by a few tenths of an eV or, in the widest, by over 2 eV, so levels may lie further from one edge or both than is given, and one just inside the true gap may be missed."], "on_the_method": {"known_error": "This sort of defect wasn't checked systematically, but donors' levels deeper than 0.1 eV were 0.3 eV from measured ones on average, and anion vacancies' 0.5 eV."}}, "run_times": {"this_property": ["Our DFT code, r²SCAN single point (28 atoms, 24 k-points): 16 s on 4 vCPUs (AMD EPYC).", "Our DFT code, HSE06 single point with band energies (28 atoms, 18 k-points, bands at 6 k-points): 2.1 min on 16 vCPUs (AMD EPYC).", "Our DFT code, r²SCAN single point with band energies (28 atoms, 48 k-points, bands at 4 k-points): 11 s on 16 vCPUs (AMD EPYC).", "Our DFT code, r²SCAN DFPT Γ-point phonons, permittivity and Born charges with their ground state (28 atoms, 24 k-points, further k-points of its own for the field's response): 81 s on 16 vCPUs (AMD EPYC).", "pydefect, finite-size charge corrections, 22 runs: 2 to 4 s each on 4 vCPUs, summing to 58 s.", "Its runs, timed or not, include those on the perfect crystal, and the semilocal search for the defect's structures."]}}